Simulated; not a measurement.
{"formula": "AgTeSe2", "space_group": "I4mm", "property": "relaxed structure and formation energy", "method": {"name": "r²SCAN", "program": "dft", "known_error": "On compounds other than oxides and halides in our tests, it missed measured formation enthalpies by 0.06 eV per atom and volumes by 1.6% on average. Its competing phases and elements may have used any of our builds. Put on one zero, their energies agreed within 0.13 meV per atom in nine of ten, but about one magnetic run in fifty ended in another state."}, "notes": ["A learned potential took the relaxation's first steps, and DFT finished it. No distortion of lower symmetry was looked for, except any that an order of spins or orbitals brings, so the crystal may be unstable against one.", "The values with spin–orbit coupling rest on a further run, with no atom moved. All the others leave it out.", "The hull is built from a list of measured and predicted phases of these elements, in the same method. Most of those were relaxed by a learned potential and then loosely by DFT, which in a few left the potential's cell as it was.", "In our tests the cohesive energies of 22 transition metals missed by 0.4 eV per atom on average, and a compound carries its elements' errors in proportion.", "The states at the Fermi level are averaged over about 0.1 eV.", "A label such as Se1 counts that element's sites, in the structure's order.", "The formation energy is relative to fcc Ag, trigonal Te and trigonal Se."], "values": {"formation_energy_eV_per_atom": 0.002, "energy_above_hull_meV_per_atom": 69, "cohesive_energy_eV_per_atom": 2.55, "band_gap_eV": 0.0, "states_at_fermi_level_per_eV_per_atom": 0.3, "unenhanced_sommerfeld_coefficient_mJ_per_K2_per_mol_of_atoms": 0.71, "density_g_per_cm3": 6.73, "volume_Å3_per_atom": 24.28, "magnetic_order": "none", "formation_energy_with_spin_orbit_eV_per_atom": 0.004, "band_gap_with_spin_orbit_eV": 0.0, "states_at_fermi_level_with_spin_orbit_per_eV_per_atom": 0.27, "dimensions_of_bonding": 3, "is_polar": true, "nearest_neighbours_Å": {"Te–Se": 2.64, "Ag–Se": 2.82}, "neighbours": {"Ag": "5 Se (1 at 2.82 and 4 at 2.91 Å) and 1 Te at 3.00 Å [AgSe₅Te octahedron]", "Te": "5 Se (1 at 2.64 and 4 at 2.91 Å) and 1 Ag at 3.00 Å", "Se1": "1 Te at 2.64 Å, 4 Ag at 2.91 Å and 1 Se at 3.02 Å", "Se2": "1 Ag at 2.82 Å, 4 Te at 2.91 Å and 1 Se at 3.02 Å"}, "lowest_mixture_of_other_formulas": [{"formula": "Ag2TeSe3", "space_group": "Cc", "share_of_atoms": 0.5, "formation_energy_eV_per_atom": -0.082, "structure_is_by_analogy": true}, {"formula": "AgSe2", "space_group": "Pnnm", "share_of_atoms": 0.25, "formation_energy_eV_per_atom": -0.088, "structure_is_by_analogy": true}, {"formula": "Te2Se", "space_group": "C2", "share_of_atoms": 0.25, "formation_energy_eV_per_atom": -0.015, "structure_is_from": "our own calculations"}], "energy_above_that_mixture_meV_per_atom": 69}, "structure": {"cell": {"a": 4.113, "c": 11.483}, "sites": [["Ag", "2a", 0, 0, 0], ["Te", "2a", 0, 0, 0.2616], ["Se", "2a", 0, 0, 0.4917], ["Se", "2a", 0, 0, 0.7546]], "relaxed_in": "r²SCAN", "before_relaxation": {"source": "a calculated one from the Alexandria database", "space_group": "Imm2", "cell": {"a": 3.965, "b": 4.296, "c": 11.521}, "sites": [["Ag", "2a", 0, 0, 0], ["Te", "2a", 0, 0, 0.2617], ["Se", "2a", 0, 0, 0.4951], ["Se", "2a", 0, 0, 0.7534]]}}, "notes_on_the_results": {"notes": ["The crystal's relaxation began in space group Imm2 with 4 atoms in the primitive cell, and ended within 0.03 Å of the higher symmetry of space group I4mm.", "Through its 5 Se, Ag shares edges with 4 Ag and 4 Te, and corners with 4 Ag (Ag–Se–Ag 176°). Through its 5 Se, Te shares edges with 4 Ag and 4 Te, and corners with 4 Te (Te–Se–Te 177°).", "Another structure of this formula, one from Alexandria in space group P4/mmm, lies 19 meV per atom below the crystal. That structure has a formation energy of −0.017 eV per atom and 23.8 Å³ per atom, and is listed with 4 atoms in its primitive cell. On its own mesh of k-points, that structure's gap is zero in r²SCAN.", "No lower state came from starting with parallel spins."]}, "run_times": {"relaxation_and_ground_state": ["The learned potential PET-MAD, first guess at the structure, which DFT may not use (4 atoms): 11 s on 4 vCPUs (AMD EPYC).", "r²SCAN single point, 4 runs (4 atoms): from 8 s (400 k-points, light settings) to 22 s (400 k-points, spin-polarised, light settings) on 4 vCPUs (Intel Xeon), summing to 58 s.", "r²SCAN relaxation (4 atoms, 392 k-points, 8 steps): 32 s on 4 vCPUs (Intel Xeon).", "r²SCAN relaxation (4 atoms, 2,048 k-points, 5 steps): 14 s on 16 vCPUs (Intel Xeon).", "r²SCAN single point with band energies (4 atoms, 512 k-points, bands at 187 k-points): 19 s on 4 vCPUs (Intel Xeon).", "r²SCAN single point with density of states (4 atoms, 1,728 k-points): 26 s on 4 vCPUs (Intel Xeon).", "r²SCAN+SOC single point with density of states (4 atoms, 1,728 k-points): 20 s on 16 vCPUs (AMD EPYC).", "Together these used 19 vCPU-minutes."]}}